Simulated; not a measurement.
{"formula": "Sr5Ca6", "space_group": "Immm", "property": "magnetic ground state among collinear orders", "method": {"name": "r²SCAN", "program": "dft", "known_error": "On metals with no moment on V to Ni or in an f shell in our tests, it told rightly whether a magnet has a net moment or is an antiferromagnet in 4 of 7, gave moments to 7 of 18 that have no magnetic order, and made weak magnets' moments several times too large. Its competing phases and elements may have used any of our builds. Put on one zero, their energies agreed within 0.13 meV per atom in nine of ten, but about one magnetic run in fifty ended in another state."}, "notes": ["The moments are spins alone, and a site's is that within a sphere whose radius is about 0.4 of its atom's shortest bond.", "A label such as Sr3 counts that element's sites, in the structure's order."], "caution": "Some of these results are doubtful; see the notes after them.", "values": {"magnetic_order": "ferrimagnetic", "kind_of_order_is_decided_in_this_method": true, "net_moment_μB_per_formula_unit": 0.16, "magnetisation_T": 0.003, "site_moments_μB": {"Sr3": 0.06, "Ca1": -0.06}, "spin_polarisation_at_fermi_level_percent": -11, "list_of_orders": [{"order": "weak moments", "energy_meV_per_magnetic_atom": 0}, {"order": "spins opposed in all of the Sr1–Sr1 pairs at 10.49 Å (0.2 μB on Sr)", "energy_meV_per_magnetic_atom": 39}, {"order": "no moments", "energy_meV_per_magnetic_atom": 52}]}, "structure": {"cell": {"a": 6.505, "b": 9.806, "c": 17.359}, "sites": [["Sr", "2a", 0, 0, 0], ["Sr", "4i", 0, 0, 0.2897], ["Sr", "4j", 0.5, 0, 0.1503], ["Ca", "4h", 0, 0.1924, 0.5], ["Ca", "8l", 0, 0.3099, 0.1274]], "relaxed_in": "r²SCAN", "starting_structure": "a calculated one from the Alexandria database"}, "ground_state": {"method": "r²SCAN", "program": "dft", "energy_above_hull_meV_per_atom": 93}, "notes_on_the_results": {"notes": ["By their coarse meshes of k-points, the list's energies can be several meV off.", "The polarisation is averaged over about 0.1 eV, and is negative since it favours the minority spin.", "Spins are parallel out to 3.77 Å, and opposed in all of the Ca1–Sr3 pairs at 3.99 Å and in none of the Sr3–Sr3 pairs at 5.22 Å. DFT often gives a metal weak moments that the real one lacks, so this one's may not be real.", "This is the lowest state found from ten collinear starts. The list's distances and energies, per magnetic atom, are from rougher runs with fewer k-points, on the structure relaxed from parallel spins. The atoms that count as magnetic here are 2/5 of the Sr and 1/3 of the Ca."]}}